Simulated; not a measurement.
{"material": "amorphous SiO₂/largely crystalline HfO₂ with an oxide layer of 75% Sm and 25% P", "family": "dipole layers between amorphous silica and largely crystalline hafnia", "design": {"dopant": "Sm", "codopant": "P", "share": 25}, "added_cations_1e14_per_cm2": {"P": 1.81, "Sm": 5.44}, "method": "Learned potentials made this structure. NEP89 quenched the two films, and PET-MAD relaxed them, and then, with every mass set to 25 u, melted the middle of the stack at 5000 K, held it at 3200 K for 4.5 ps, cooled it to 1400 K in 9 ps and then to 100 K, and relaxed it. r²SCAN in our DFT code at 500 eV (PAW, Γ point, dipole correction) then relaxed it for up to 12 steps, towards 0.12 eV/Å. Atoms tagged 0 stayed where the potentials put them, and those tagged 2 moved as one body. The undoped stacks' and crystalline oxides' values were calculated beforehand in our DFT code, with the same PAW files. A threshold shift is the vacuum step of a blank, which is the same stack with a layer of HfO₂, less this stack's. The learned potential is poor for open 4f shells, so it melted Y in place of Sm, and only the DFT relaxation tells the two apart. There Sm is trivalent, with its 4f electrons held in the core, so their levels are left out of the gap. In trials with P alone, no chain of bonds joined the silica to the hafnia in 3 of 16 cells. The shift of such a cell is that of two separate faces with the oxide between them, and not of a bonded gate stack.", "check_against_measurements": "This method missed its check: for six elements, differences between mean shifts were 0.32 V off, where 0.25 was allowed and predicting no change gives 0.44. That supports a large change's direction, and not its size. The other quantities are unchecked. No measured shift was compared for P. No measured shift was compared for Sm.", "limits": "There is no silicon channel, gate metal or fixed charge, and the layer was put at the interface by hand. The potentials have no explicit long-range electrostatics. PET-MAD's energies favour large dipoles more than r²SCAN's do, so it probably exaggerates differences between layers. The slab's free faces can set its gap. The melt's height is fixed by an assumed volume for each oxide, which the added thickness mostly repeats.", "note": "This is one small glass. Its step scatters from glass to glass by 0.6 to 1.2 V, depending on the layer, so only the mean of many is a prediction. A state's shares are as our DFT code divides it among the atoms, and another division would give other shares.", "caution": "Some of these results are doubtful; see the notes after them.", "zero_of_the_shifts": "The blank only adds HfO₂ to HfO₂, which should shift nothing, yet its vacuum step lies 0.26 ± 0.05 V from that of the stack with no layer, for an unknown cause. So the zero of these shifts is unsure by about that much, and those from the blank were mostly more negative than the measured ones.", "threshold_shift_of_all_cells_V": {"mean": -0.531, "standard_error": 0.08, "cells": 126, "mean_from_the_stack_with_no_layer": -0.278}, "r2SCAN": {"vacuum_step_hafnia_less_silica_eV": -0.884, "slab_gap_eV": 4.528, "highest_filled_state_shares": {"O": 0.95, "Si": 0.0, "Hf": 0.05, "Sm": 0.0, "P": 0.0}, "lowest_empty_state_shares": {"O": 0.41, "Si": 0.0, "Hf": 0.58, "Sm": 0.01, "P": 0.0}, "threshold_shift_V": -0.498, "largest_force_left_eV_per_angstrom": 0.089, "dopants": {"P": {"effective_coordination_number": 3.96, "oxygen_bond_angstrom": 1.537, "share_of_its_oxygens_on_Si": 0.25, "share_of_its_oxygens_on_Hf": 0.38}, "Sm": {"effective_coordination_number": 5.39, "oxygen_bond_angstrom": 2.351, "share_of_its_oxygens_on_Si": 0.27, "share_of_its_oxygens_on_Hf": 0.58}}, "Si_O_Si_bridges": 44, "oxygens_on_one_Si": 8, "O_O_bonds": 0}, "structure_from_the_learned_potentials": {"cell_angstrom": [10.5, 10.5, 30.0], "elements": "O O O O O O O O Si O Si O O O Si O Si O O Si O Si O O Si Si Si O O O Si O O O Si O Si O O O Si O O O O O O O O Si Si Si Si O Si O O O O Si O O Si O Si O Si O O O Si Si Hf O O Hf Hf O O O O Hf O O O O O Hf O Hf O O O O Hf O O Hf O Hf O Hf O O O O O O Hf O O O O Hf Hf Hf O Hf O O Hf O O O Hf O Hf O O O Hf Hf O O Hf O Hf O O O Hf O Hf O O Sm O P O O O O P Sm Sm Sm O O O O O O Sm Sm O O", "tags": "0010101011011011001010000001111001010101011010001010001011110011101010112121222212122121111211212112121222112222121121221121221221221121111212111111111111111111111111", "positions_angstrom": [[5.346, 7.885, 5.741], [6.791, 5.822, 6.142], [10.396, 8.042, 11.36], [0.037, 2.566, 6.957], [5.308, 5.152, 12.176], [3.437, 4.273, 8.376], [7.818, 5.948, 12.739], [1.665, 0.792, 5.989], [3.716, 9.093, 11.49], [7.785, 1.757, 10.698], [1.586, 2.216, 6.751], [7.33, 4.928, 10.253], [7.942, 8.755, 12.116], [2.336, 8.826, 7.487], [7.715, 0.416, 9.781], [1.696, 3.531, 10.122], [7.77, 0.373, 6.59], [4.191, 5.452, 6.118], [7.32, 3.504, 12.524], [1.474, 7.513, 7.964], [5.439, 1.726, 12.107], [8.383, 5.905, 6.411], [7.542, 0.557, 8.185], [5.347, 9.317, 7.938], [9.937, 8.491, 6.201], [5.214, 8.133, 9.052], [2.143, 9.734, 6.126], [10.056, 10.407, 12.474], [5.151, 8.711, 12.297], [3.977, 8.638, 9.959], [9.387, 9.285, 11.521], [5.153, 6.782, 8.137], [8.458, 3.424, 8.276], [1.479, 4.172, 14.371], [2.932, 2.97, 9.191], [3.378, 0.153, 11.704], [5.375, 6.476, 6.54], [6.427, 10.19, 10.488], [8.534, 5.994, 8.036], [2.479, 8.145, 11.952], [9.028, 3.075, 6.778], [7.446, 0.985, 13.31], [9.92, 4.824, 10.008], [8.937, 9.77, 6.291], [1.32, 5.773, 11.605], [9.098, 7.178, 5.664], [3.725, 9.862, 5.685], [1.899, 6.135, 7.184], [9.032, 9.992, 10.094], [8.52, 4.809, 9.147], [6.522, 8.809, 11.352], [2.922, 4.879, 6.945], [5.168, 9.394, 6.309], [10.449, 7.977, 7.656], [7.299, 0.302, 14.79], [0.84, 8.941, 5.422], [6.39, 7.742, 10.129], [6.407, 9.48, 14.945], [9.76, 8.961, 19.401], [10.365, 0.252, 14.021], [6.382, 10.398, 5.876], [2.355, 1.893, 8.137], [1.33, 7.335, 11.12], [3.962, 2.22, 10.133], [7.004, 1.983, 12.13], [8.192, 1.866, 6.082], [3.897, 1.731, 11.698], [2.261, 3.598, 6.153], [1.642, 7.282, 9.54], [8.988, 4.465, 5.927], [0.657, 4.419, 10.953], [6.88, 4.957, 11.852], [4.063, 2.374, 24.153], [7.522, 1.947, 18.554], [2.774, 4.127, 24.523], [5.752, 7.823, 18.954], [1.397, 4.126, 23.053], [0.275, 9.376, 22.756], [8.055, 5.869, 22.562], [8.049, 9.371, 22.562], [0.923, 2.324, 19.372], [4.059, 9.374, 24.153], [6.855, 5.935, 18.761], [5.528, 5.875, 22.755], [5.214, 7.624, 24.574], [6.904, 4.085, 20.969], [2.801, 9.374, 22.57], [8.197, 5.572, 14.669], [2.004, 5.842, 18.805], [0.454, 4.297, 19.113], [4.082, 1.619, 16.842], [8.019, 7.623, 24.514], [6.768, 0.59, 20.898], [8.95, 7.17, 15.348], [1.396, 7.627, 23.055], [9.506, 3.886, 14.483], [2.768, 0.624, 24.524], [3.222, 9.588, 20.297], [1.749, 7.606, 20.91], [4.065, 5.874, 24.151], [9.892, 6.172, 19.663], [6.648, 4.126, 23.048], [4.076, 0.992, 19.932], [10.46, 7.627, 24.578], [5.215, 4.125, 24.575], [2.771, 7.627, 24.526], [9.298, 0.766, 20.521], [1.553, 4.274, 20.942], [9.308, 9.374, 24.146], [2.805, 5.878, 22.569], [0.277, 2.376, 22.757], [5.524, 9.376, 22.758], [3.294, 6.437, 14.785], [9.31, 2.375, 24.146], [6.078, 5.126, 17.047], [0.334, 0.409, 19.264], [5.211, 0.626, 24.577], [2.822, 2.489, 20.386], [8.018, 0.627, 24.51], [10.458, 0.625, 24.574], [0.758, 7.59, 19.138], [5.215, 7.044, 17.14], [8.021, 4.128, 24.523], [7.165, 7.629, 20.771], [6.641, 0.626, 23.045], [8.052, 2.383, 22.562], [8.092, 9.546, 20.422], [0.28, 5.877, 22.762], [10.462, 4.124, 24.576], [1.765, 0.543, 20.952], [1.394, 0.626, 23.053], [9.309, 5.873, 24.148], [7.068, 9.361, 18.694], [0.804, 7.444, 17.113], [6.644, 7.626, 23.044], [4.493, 9.361, 18.68], [3.14, 5.77, 20.553], [4.325, 7.433, 20.334], [0.227, 4.197, 17.173], [2.803, 2.372, 22.571], [8.05, 5.652, 20.368], [5.525, 2.376, 22.757], [7.898, 2.33, 20.437], [9.114, 3.841, 19.796], [1.782, 9.446, 18.927], [3.823, 4.57, 13.669], [7.796, 4.422, 16.444], [0.292, 3.395, 13.818], [3.867, 4.147, 16.131], [6.157, 5.767, 15.027], [7.047, 1.324, 16.015], [0.161, 3.544, 12.272], [3.961, 3.059, 17.27], [5.686, 0.716, 18.191], [8.821, 2.416, 16.847], [9.961, 8.934, 16.277], [3.136, 2.741, 12.658], [5.33, 3.452, 17.936], [8.967, 0.043, 14.921], [10.04, 0.574, 17.456], [0.798, 9.735, 14.785], [2.855, 3.304, 18.282], [5.107, 7.658, 14.994], [1.8, 5.61, 16.344], [4.077, 4.08, 20.558], [0.345, 1.855, 14.118]]}, "structure_after_r2SCAN": {"cell_angstrom": [10.5, 10.5, 30.0], "elements": "O O O O O O O O Si O Si O O O Si O Si O O Si O Si O O Si Si Si O O O Si O O O Si O Si O O O Si O O O O O O O O Si Si Si Si O Si O O O O Si O O Si O Si O Si O O O Si Si Hf O O Hf Hf O O O O Hf O O O O O Hf O Hf O O O O Hf O O Hf O Hf O Hf O O O O O O Hf O O O O Hf Hf Hf O Hf O O Hf O O O Hf O Hf O O O Hf Hf O O Hf O Hf O O O Hf O Hf O O Sm O P O O O O P Sm Sm Sm O O O O O O Sm Sm O O", "tags": "0010101011011011001010000001111001010101011010001010001011110011101010112121222212122121111211212112121222112222121121221121221221221121111212111111111111111111111111", "positions_angstrom": [[5.346, 7.885, 5.741], [6.791, 5.822, 6.142], [10.389, 8.065, 11.302], [0.037, 2.566, 6.957], [5.434, 5.415, 12.054], [3.437, 4.273, 8.376], [8.03, 5.973, 12.601], [1.665, 0.792, 5.989], [3.731, 9.063, 11.491], [7.742, 1.872, 10.612], [1.586, 2.216, 6.751], [7.314, 4.932, 10.193], [7.964, 8.796, 12.109], [2.336, 8.826, 7.487], [7.715, 0.479, 9.777], [1.708, 3.555, 10.086], [7.77, 0.373, 6.59], [4.191, 5.452, 6.118], [7.268, 3.587, 12.51], [1.474, 7.513, 7.964], [5.442, 1.811, 12.143], [8.383, 5.905, 6.411], [7.542, 0.557, 8.185], [5.347, 9.317, 7.938], [9.937, 8.491, 6.201], [5.214, 8.133, 9.052], [2.143, 9.734, 6.126], [10.146, 10.412, 12.452], [5.19, 8.714, 12.281], [3.982, 8.606, 9.964], [9.411, 9.325, 11.512], [5.153, 6.782, 8.137], [8.458, 3.424, 8.276], [1.642, 4.188, 14.196], [2.932, 2.97, 9.191], [3.434, 0.13, 11.679], [5.375, 6.476, 6.54], [6.436, 10.264, 10.513], [8.534, 5.994, 8.036], [2.47, 8.149, 11.94], [9.028, 3.075, 6.778], [7.573, 1.015, 13.146], [9.915, 4.821, 9.998], [8.937, 9.77, 6.291], [1.277, 5.787, 11.592], [9.098, 7.178, 5.664], [3.725, 9.862, 5.685], [1.899, 6.135, 7.184], [9.037, 10.077, 10.114], [8.52, 4.809, 9.147], [6.555, 8.862, 11.326], [2.922, 4.879, 6.945], [5.168, 9.394, 6.309], [10.449, 7.977, 7.656], [7.475, 0.466, 14.678], [0.84, 8.941, 5.422], [6.437, 7.814, 10.091], [6.62, 9.644, 14.972], [10.223, 8.925, 19.094], [10.536, 0.235, 13.989], [6.382, 10.398, 5.876], [2.355, 1.893, 8.137], [1.319, 7.344, 11.105], [4.0, 2.194, 10.08], [7.017, 2.062, 12.069], [8.192, 1.866, 6.082], [3.918, 1.706, 11.643], [2.261, 3.598, 6.153], [1.656, 7.274, 9.533], [8.988, 4.465, 5.927], [0.668, 4.428, 10.916], [6.971, 5.061, 11.787], [4.625, 2.308, 23.914], [7.96, 1.869, 18.335], [3.336, 4.061, 24.284], [6.242, 7.763, 18.724], [1.959, 4.06, 22.814], [0.837, 9.31, 22.517], [8.617, 5.803, 22.323], [8.612, 9.305, 22.323], [1.376, 2.272, 19.26], [4.622, 9.308, 23.914], [7.228, 5.843, 18.573], [6.09, 5.809, 22.516], [5.776, 7.558, 24.335], [7.409, 4.006, 20.741], [3.363, 9.308, 22.331], [8.395, 5.525, 14.537], [2.45, 5.832, 18.55], [0.932, 4.232, 18.924], [4.241, 1.587, 16.523], [8.581, 7.557, 24.275], [7.272, 0.504, 20.661], [8.971, 7.174, 15.24], [1.959, 7.561, 22.816], [9.692, 3.809, 14.392], [3.331, 0.558, 24.286], [3.72, 9.513, 20.06], [2.258, 7.551, 20.686], [4.627, 5.808, 23.912], [10.365, 6.117, 19.495], [7.21, 4.06, 22.809], [4.537, 0.951, 19.645], [11.022, 7.561, 24.339], [5.778, 4.059, 24.336], [3.333, 7.561, 24.287], [9.79, 0.688, 20.286], [2.075, 4.249, 20.71], [9.87, 9.308, 23.907], [3.367, 5.812, 22.33], [0.84, 2.311, 22.518], [6.086, 9.31, 22.519], [3.557, 6.437, 14.546], [9.872, 2.309, 23.907], [6.359, 5.026, 16.893], [0.847, 0.364, 19.059], [5.773, 0.56, 24.338], [3.328, 2.441, 20.168], [8.58, 0.561, 24.272], [11.02, 0.559, 24.336], [1.213, 7.54, 18.935], [5.554, 6.951, 16.974], [8.583, 4.062, 24.284], [7.666, 7.582, 20.524], [7.203, 0.56, 22.806], [8.614, 2.317, 22.324], [8.568, 9.494, 20.16], [0.842, 5.811, 22.523], [11.024, 4.058, 24.338], [2.293, 0.466, 20.729], [1.957, 0.56, 22.814], [9.872, 5.807, 23.91], [7.62, 9.25, 18.358], [1.036, 7.449, 16.931], [7.206, 7.56, 22.806], [4.989, 9.292, 18.456], [3.634, 5.735, 20.308], [4.828, 7.393, 20.12], [0.587, 4.11, 16.998], [3.365, 2.306, 22.332], [8.506, 5.581, 20.124], [6.087, 2.31, 22.518], [8.388, 2.256, 20.192], [9.568, 3.779, 19.509], [2.275, 9.365, 18.705], [4.116, 4.475, 13.553], [8.119, 4.476, 16.338], [0.485, 3.346, 13.708], [4.17, 4.144, 15.975], [6.365, 5.597, 14.852], [7.205, 1.591, 15.781], [0.225, 3.47, 12.182], [4.239, 2.993, 17.04], [6.094, 0.705, 17.787], [9.297, 2.459, 16.612], [9.967, 8.926, 16.373], [3.093, 2.711, 12.535], [5.654, 3.261, 17.675], [9.134, 0.233, 14.894], [10.493, 0.6, 17.31], [0.889, 9.654, 14.737], [3.198, 3.284, 18.101], [5.41, 7.646, 14.782], [2.088, 5.663, 16.122], [4.579, 4.053, 20.267], [0.599, 1.824, 14.054]]}, "notes_on_the_results": {"known_limit": "Where our DFT code holds a lanthanide's 4f shell in the core, it uses pslibrary's PAW files with an added f projector. That projector was set by agreement with VASP, so a repeat in VASP isn't wholly independent. "}, "run_times": ["melt and quench of 2 cells with the learned potential PET-MAD, 64 runs (166 atoms): 2,978 to 6,451 s each on 4 vCPUs (AMD EPYC, Intel Xeon).", "r²SCAN relaxation in our DFT code, 128 runs (166 atoms): 169 to 1,270 s each on 16 vCPUs (AMD EPYC, Intel Xeon).", "HSE06 single point in our DFT code, 3 runs (166 atoms): 434 to 578 s each on 16 vCPUs (AMD EPYC)."]}